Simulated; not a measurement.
{"material": "amorphous Sb₂₃Te₆₁Se₁₆", "family": "selector and phase-change alloys", "design": {"base": "Te", "second": "Se", "second_percent": 16, "third": "Sb", "third_percent": 23, "fourth": null, "fourth_percent": 0}, "nominal_atomic_percent": {"Sb": 23.0, "Se": 16.0, "Te": 61.0}, "method": "One cell of this glass, which learned potentials quenched from the melt and DFT then relaxed. One cell's values scatter about the glass's. The melts were cooled under a load, which was chosen to bring six trial glasses near their measured densities. So fast a quench leaves more disorder than a real glass has, and the composition may really crystallise or unmix. VASP then calculated the cells in r²SCAN+rVV10 at one k-point, without spin. A cell counts as relaxed if no force is over 0.15 eV/Å. A learned potential proposes how the ions follow a strain or a field, and directions in which it slides are pinned. That can leave one cell's modulus a fifth too high. The moduli are Voigt's averages, an upper bound. Neighbours are counted within 0.4 Å of the sum of their covalent radii but not across four-membered rings, and their means are over the atoms. The mean bond length averages each kind of bond's median. The formation energy is from the elements' crystals and molecules, whose runs had their own cutoff and k-meshes, with no correction. The electrons' responses are plain r²SCAN's. The spectrum is of independent electrons on a finer mesh, with the empty bands raised by HSE06's shift. Tauc's line is fitted where α is 100,000 to 400,000 per cm. The index is at 1550 nm, from that spectrum alone. The index leaves out the defects' absorption, below the Tauc gap or under 0.25 eV in r²SCAN. A nearly gapless cell's index can be a fifth from the others'.", "check_against_measurements": {"summary": "Against measurements on chalcogenide films and glasses, this method's mean error, and its root-mean-square error in a change, were: density 3% low and 4% (32 cases, and 1 with no value); Young's modulus 14% low and 20% (32 cases); index 7% high and 11% (18 cases); dielectric constant κ 4% high and 24% (8 cases, and 2 with no value); Tauc gap 22% low and 29% (27 cases). Over amorphous materials of all sorts, they were 1% high and 2% for 50 bond lengths, and 1% high and 13% for 53 coordination numbers. Between like materials the Tauc gap did no better than predicting no change. There were too few cases to judge dielectric constant κ. No formation energy or thermal conductivity was compared.", "properties": {"density": {"bar": "met", "least_change_taken_as_resolved": "10%"}, "Young's modulus": {"bar": "missed, with an error in a change of 20%, against a bar of 13% and 44% for predicting no change", "least_change_taken_as_resolved": "22%"}, "refractive index": {"bar": "missed, with an error in a change of 11%, against a bar of 3.5% and 22% for predicting no change", "least_change_taken_as_resolved": "13%"}, "mean bond length": {"bar": "missed, with an error in a change of 2.7% among films, against a bar of 2% and 22% for predicting no change", "least_change_taken_as_resolved": "4%"}, "mean coordination number": {"bar": "missed, with an error in a change of 13% (15% among films), against a bar of 10% and 69% for predicting no change", "least_change_taken_as_resolved": "17%"}}, "failed": {"Tauc gap, between like materials": "an error in a change of 29%, against a bar of 9% and 24% for predicting no change"}}, "atoms_in_the_cell": {"Sb": 22, "Se": 16, "Te": 60}, "density_g_per_cm3": 5.715, "youngs_modulus_gpa": 20.899, "mean_coordination": 2.551, "mean_bond_length_angstrom": 2.834, "formation_energy_ev_per_atom": 0.005, "bulk_modulus_gpa": 16.235, "shear_modulus_gpa": 8.129, "failures": [], "structure_from_the_learned_potential": {"cubic_cell_side_angstrom": 14.765, "positions_angstrom": {"Sb": [[8.352, 1.877, 0.281], [11.565, 7.77, 3.579], [4.836, 2.663, 13.13], [10.321, 4.25, 11.313], [9.212, 4.418, 3.19], [13.416, 14.446, 3.733], [7.679, 8.306, 3.693], [1.922, 0.365, 10.663], [13.779, 6.358, 11.078], [6.955, 5.516, 14.499], [9.281, 12.729, 5.692], [4.25, 13.925, 5.307], [3.429, 11.413, 11.186], [13.932, 10.841, 3.799], [4.798, 7.11, 5.963], [1.012, 6.983, 4.329], [0.635, 6.314, 0.275], [0.965, 3.158, 2.528], [3.449, 9.693, 3.435], [5.235, 8.802, 13.108], [1.623, 0.225, 14.576], [9.615, 6.091, 6.887]], "Se": [[1.922, 11.456, 4.714], [4.61, 5.301, 13.331], [2.042, 2.145, 12.814], [13.529, 12.568, 5.794], [13.647, 8.659, 5.231], [2.294, 4.305, 0.629], [11.673, 2.137, 11.883], [14.095, 5.438, 2.398], [7.734, 3.478, 12.898], [1.33, 8.662, 2.234], [7.543, 6.024, 5.123], [9.302, 6.701, 1.913], [5.909, 10.757, 11.541], [4.102, 12.222, 8.659], [6.819, 3.567, 1.725], [3.834, 13.772, 12.361]], "Te": [[10.503, 8.551, 9.799], [2.611, 3.5, 5.867], [2.045, 0.331, 6.684], [7.928, 7.619, 12.141], [5.251, 7.361, 1.997], [9.286, 9.43, 13.772], [11.627, 5.23, 4.943], [10.801, 0.675, 4.131], [14.723, 13.694, 12.255], [6.65, 9.979, 0.654], [3.768, 5.563, 3.624], [2.389, 8.607, 6.405], [9.021, 14.374, 2.246], [5.064, 1.713, 4.488], [13.157, 8.888, 8.95], [3.512, 8.205, 10.383], [4.717, 1.075, 9.124], [12.15, 4.931, 9.158], [14.76, 2.346, 9.512], [9.962, 8.976, 5.59], [5.718, 8.472, 8.579], [9.101, 14.549, 10.054], [10.032, 3.115, 7.339], [11.555, 12.508, 0.759], [4.38, 11.664, 1.424], [7.653, 2.155, 5.759], [13.37, 0.424, 8.051], [13.643, 4.578, 13.388], [13.697, 1.971, 5.318], [3.456, 1.356, 1.74], [11.523, 12.015, 7.655], [1.094, 8.484, 12.308], [7.089, 6.047, 9.084], [11.278, 5.663, 14.51], [7.135, 12.362, 3.655], [11.741, 8.436, 12.689], [7.54, 14.462, 7.145], [6.151, 14.638, 0.286], [2.449, 13.628, 3.062], [5.98, 10.298, 5.311], [0.28, 4.878, 6.735], [4.655, 3.493, 10.477], [13.98, 11.282, 0.038], [1.446, 4.852, 10.907], [10.973, 10.997, 3.059], [6.304, 14.332, 11.132], [7.733, 11.165, 7.625], [7.745, 13.019, 13.5], [14.341, 10.577, 10.801], [10.008, 0.182, 12.764], [8.357, 3.16, 9.546], [4.768, 4.683, 7.401], [14.075, 1.434, 0.957], [12.805, 13.257, 10.171], [1.653, 12.879, 8.334], [2.638, 10.236, 14.075], [13.056, 8.699, 0.463], [11.011, 3.258, 1.237], [1.663, 6.599, 8.608], [9.634, 11.509, 9.907]]}}, "structure_relaxed_by_dft": {"cubic_cell_side_angstrom": 14.993, "positions_angstrom": {"Sb": [[8.319, 1.788, 0.386], [11.88, 7.761, 3.628], [4.984, 2.828, 13.319], [10.25, 4.213, 11.619], [9.385, 4.423, 3.213], [13.562, 14.739, 3.42], [7.978, 8.54, 3.613], [1.813, 0.389, 11.047], [13.919, 6.404, 11.521], [7.068, 5.666, 14.834], [9.315, 12.918, 5.92], [4.447, 14.326, 5.46], [3.414, 11.77, 11.262], [14.153, 10.949, 3.868], [5.023, 7.373, 6.189], [1.143, 7.141, 4.356], [0.634, 6.222, 0.428], [0.911, 3.077, 2.679], [3.473, 9.948, 3.459], [5.107, 9.161, 13.208], [1.505, 0.072, 14.784], [9.684, 6.324, 6.853]], "Se": [[2.029, 11.587, 4.909], [4.724, 5.424, 13.678], [1.791, 2.082, 13.132], [13.746, 12.715, 5.827], [13.913, 8.737, 5.274], [2.344, 4.299, 0.83], [11.736, 2.068, 11.881], [14.298, 5.439, 2.509], [7.682, 3.313, 13.183], [1.365, 8.807, 2.263], [7.674, 6.287, 5.032], [9.562, 6.671, 1.915], [5.878, 11.048, 11.614], [4.229, 12.693, 8.83], [6.987, 3.566, 1.863], [3.743, 14.063, 12.631]], "Te": [[10.743, 8.481, 9.773], [2.921, 3.722, 5.476], [2.424, 0.76, 6.945], [7.822, 7.689, 12.558], [5.598, 7.656, 1.764], [9.309, 9.479, 14.082], [11.801, 5.303, 5.098], [11.024, 0.775, 4.148], [14.735, 13.874, 12.293], [6.504, 10.564, 0.513], [4.03, 5.913, 3.636], [2.494, 8.673, 6.486], [9.162, 14.54, 2.452], [5.421, 1.564, 4.122], [13.423, 8.882, 9.049], [3.341, 8.484, 10.586], [4.899, 1.017, 9.429], [12.248, 4.99, 9.702], [14.939, 2.298, 9.619], [10.277, 9.103, 5.541], [5.77, 8.62, 8.838], [9.107, 14.558, 10.447], [10.119, 3.381, 7.436], [11.811, 12.815, 0.961], [4.236, 12.182, 1.705], [7.689, 2.106, 5.812], [13.977, 0.263, 8.016], [13.858, 4.529, 13.703], [13.969, 1.939, 5.164], [3.257, 1.275, 1.755], [11.878, 11.965, 7.553], [1.075, 8.793, 12.482], [7.137, 6.14, 9.2], [11.482, 5.667, 14.837], [7.361, 12.569, 3.801], [11.843, 8.659, 12.997], [7.615, 14.767, 7.284], [6.035, 14.93, 0.301], [2.396, 13.871, 3.412], [6.163, 10.196, 5.232], [0.6, 4.803, 6.682], [4.644, 3.546, 10.608], [14.202, 11.552, 0.168], [1.347, 4.945, 11.045], [11.228, 11.116, 3.165], [6.414, 14.629, 11.404], [7.923, 11.124, 7.722], [7.654, 12.929, 14.245], [14.478, 10.844, 10.785], [10.311, 0.182, 12.894], [8.429, 3.242, 9.605], [5.282, 4.738, 7.429], [14.176, 1.405, 0.951], [12.949, 13.349, 9.97], [1.819, 13.387, 8.284], [2.532, 10.548, 14.11], [13.326, 8.899, 0.345], [11.186, 3.261, 1.285], [1.805, 6.501, 8.688], [9.802, 11.239, 9.877]]}}, "run_times": ["melt and quench on a learned NEP in LAMMPS, and an anneal on PET-MAD-S 1.6, 6 runs (98 to 102 atoms): 995 to 1,358 s each on 4 vCPUs (AMD EPYC).", "r²SCAN+rVV10 relaxation in VASP, 6 runs (98 to 102 atoms): 789 to 3,096 s each on 16 vCPUs (AMD EPYC, Intel Xeon).", "a step, with no result, 4 runs: 77 to 179 s each on 16 vCPUs (AMD EPYC, Intel Xeon).", "r²SCAN+rVV10 elastic constants in VASP, 6 runs (98 to 102 atoms): 1,120 to 1,725 s each on 16 vCPUs (AMD EPYC).", "HSE06 levels in VASP, 4 runs (98 to 102 atoms): 231 to 268 s each on 16 vCPUs (AMD EPYC, Intel Xeon).", "r²SCAN optical spectrum in VASP, 4 runs (98 to 102 atoms): 644 to 1,513 s each on 16 vCPUs (AMD EPYC)."]}